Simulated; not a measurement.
{"formula": "K2B4O5(OH)4·H2O", "space_group": "P-1", "property": "band gap", "method": {"name": "HSE06, without phonons or spin–orbit coupling, but for the values that name the coupling", "program": "dft"}, "notes": ["Coordinates of k are in the reciprocal axes of the conventional cell."], "values": {"band_gap_eV": 7.1, "gap_type": "indirect", "valence_top_at": "zone-boundary point k = (0.5, 0, 0)", "conduction_bottom_at": "Γ", "least_direct_gap_eV": 7.15, "least_direct_gap_at": "Γ", "band_gap_with_spin_orbit_eV": 7.1}, "structure": {"cell": {"a": 7.136, "b": 7.817, "c": 8.953, "alpha": 68.42, "beta": 87.21, "gamma": 74.49}, "sites": [["K", "2i", 0.0917, 0.121, 0.2008], ["K", "2i", 0.2057, 0.5947, 0.1981], ["H", "2i", 0.0989, 0.7661, 0.505], ["H", "2i", 0.3508, 0.6598, 0.834], ["H", "2i", 0.3675, 0.9197, 0.0624], ["H", "2i", 0.3663, 0.6428, 0.5208], ["H", "2i", 0.5071, 0.8918, 0.7605], ["H", "2i", 0.4412, 0.2218, 0.3579], ["B", "2i", 0.1529, 0.2332, 0.5693], ["B", "2i", 0.2617, 0.1153, 0.8528], ["B", "2i", 0.292, 0.4334, 0.8255], ["B", "2i", 0.4625, 0.2655, 0.6496], ["O", "2i", 0.0202, 0.2624, 0.4483], ["O", "2i", 0.1171, 0.1437, 0.7257], ["O", "2i", 0.2049, 0.2902, 0.8969], ["O", "2i", 0.256, 0.9469, 0.9896], ["O", "2i", 0.2591, 0.5818, 0.8807], ["O", "2i", 0.3137, 0.2974, 0.523], ["O", "2i", 0.3474, 0.7519, 0.4182], ["O", "2i", 0.4125, 0.4344, 0.7008], ["O", "2i", 0.4577, 0.0978, 0.7891], ["O", "2i", 0.4551, 0.2372, 0.2453]], "relaxed_in": "r²SCAN", "starting_structure": "a measured one from the Crystallography Open Database"}, "ground_state": {"method": "r²SCAN", "program": "dft", "energy_above_hull_meV_per_atom": 0, "band_gap_eV": 5.92, "magnetic_order": "none"}, "notes_on_the_results": {"notes": ["Spin–orbit coupling doesn't change the gap in r²SCAN on this structure, and so is taken not to change HSE06's."], "on_the_method": {"known_error": "In our tests on 19 crystals other than halides to which it gave over 6 eV, HSE06 missed the measured gap, mostly an edge of absorption, by 0.65 eV on average, and was usually too narrow."}}, "run_times": {"this_property": ["HSE06 single point with band energies (44 atoms, 12 k-points, bands at 7 k-points): 26 s on 16 vCPUs (AMD EPYC).", "r²SCAN+SOC single point with band energies (44 atoms, 24 k-points, with a search for the band edges over many further k-points): 30 s on 16 vCPUs (AMD EPYC).", "Together these used 15 vCPU-minutes.", "Of these, the runs added for a study of the band edges with spin–orbit coupling (methods run: r²SCAN+SOC) used 8.0 vCPU-minutes.", "A calculation may also rest on runs that weren't added for it."]}}